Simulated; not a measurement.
{"formula": "PtV2Te6", "space_group": "C2/m", "property": "band gap", "method": {"name": "HSE06, without phonons or spin–orbit coupling", "program": "dft", "known_error": "In our tests HSE06 left no gap in two magnets that are measured to have one of about 1 eV or more."}, "notes": ["The calculation keeps the crystal's symmetry, so it could miss a gap that needs orbitals or charges to order, or atoms to pair."], "caution": "Some of these results are doubtful; see the notes after them.", "values": {"band_gap_eV": 0.0, "sizes_of_the_largest_moments_within_atomic_spheres_μB": {"V": 1.46}}, "structure": {"cell": {"a": 13.454, "b": 3.461, "c": 11.034, "beta": 116.5}, "sites": [["Pt", "2a", 0, 0, 0], ["V", "4i", 0.3262, 0, 0.7107], ["Te", "4i", -0.0039, 0, 0.7606], ["Te", "4i", 0.2161, 0, 0.1277], ["Te", "4i", 0.3351, 0, 0.4574]], "relaxed_in": "r²SCAN+rVV10", "starting_structure": "a guess, made by putting other elements into a structure that a learned potential had relaxed, and scaling its cell"}, "ground_state": {"method": "r²SCAN+rVV10", "program": "dft", "energy_above_hull_meV_per_atom": 191, "band_gap_eV": 0.0, "band_gap_with_spin_orbit_eV": 0.0, "magnetic_order": "antiferromagnetic"}, "notes_on_the_results": {"notes": ["The moments change markedly in HSE06: one on V is 1.46 μB, against 0.63 μB in r²SCAN+rVV10.", "The remaining notes are on the crystal's structure and ground state.", "DFT often gives a metal weak moments that the real one lacks, so this one's may not be real."]}, "run_times": {"this_property": ["HSE06 single point with band energies, 2 runs (18 atoms, 40 k-points, bands at 9 k-points, spin-polarised): 2.3 to 3.0 min each on 32 vCPUs.", "PBEsol+U single point, 2 runs (18 atoms, 8 k-points, spin-polarised): 22 to 25 s each on 4 vCPUs (Intel Xeon).", "PBEsol+U search for the lowest filling of the orbitals (18 atoms, 8 k-points, spin-polarised, light settings): 3.0 min on 4 vCPUs (Intel Xeon).", "Together these used 3.0 vCPU-hours."]}}